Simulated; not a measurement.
{"formula": "La9In4", "space_group": "I4/m", "property": "plasma frequency and Fermi velocity", "method": {"name": "r²SCAN", "program": "The DFT code and BoltzTraP2 26.3.1", "known_error": "In our tests on 28 metals, its plasma frequencies missed the measured ones by 13% in the median and were mostly too high, most of all in the magnets Fe and FeSn, at 1.7 and 2.6 times the measured."}, "notes": ["BoltzTraP2 interpolated the bands from 4088 irreducible k-points. The sums over the Fermi surface are at 300 K, without spin–orbit coupling. The plasma frequency is Drude's, unscreened. All electrons are taken to have one mean free path λ, which isn't calculated. Correlations that make electrons heavier are left out.", "These are the figures of the magnetic order that is given, and can change much with that order."], "caution": "The crystal's structure or ground state is in some doubt; see the notes after the results.", "structure": {"cell": {"a": 12.93, "c": 5.291}, "sites": [["La", "2a", 0, 0, 0], ["La", "8h", 0.0945, 0.3746, 0], ["La", "8h", 0.3053, 0.5976, 0], ["In", "8h", 0.1119, 0.7712, 0]], "relaxed_in": "r²SCAN", "starting_structure": "a calculated one, made by putting other elements into a structure from the Materials Project or the Crystallography Open Database and relaxing it with the learned potential PET-OMat"}, "values": {"plasma_frequency_eV": 1.7, "rms_fermi_velocity_1e5_m_per_s": 1.89, "resistivity_times_mean_free_path_1e-16_ohm_m2": 34.9, "lowest_plasma_frequency_eV": 1.59, "highest_plasma_frequency_eV": 1.75, "resistivity_times_mean_free_path_along_best_axis_1e-16_ohm_m2": 33.5, "resistivity_times_mean_free_path_along_worst_axis_1e-16_ohm_m2": 38.1, "spin_polarisation_of_current_percent": -12}, "ground_state": {"method": "r²SCAN", "program": "dft", "energy_above_hull_meV_per_atom": 23, "magnetic_order": "ferromagnetic", "kind_of_order_is_decided_in_this_method": false}, "notes_on_the_results": {"notes": ["The plasma frequency is 1.75 eV in the ab plane and 1.59 along c, with a root mean square of 1.70.", "The resistivity times λ is 33.5 × 10⁻¹⁶ Ω m² in the ab plane and 38.1 along c, with a harmonic mean of 34.9.", "The mean plasma frequency is 1.12 eV for the majority spin and 1.27 eV for the minority spin, which add in squares. In these sums the two spins have 0.44 and 0.61 states per eV and atom, with root-mean-square velocities of 1.93 and 1.86 × 10⁵ m/s. With one relaxation time, the current's spin polarisation is 12%, in favour of the minority spin.", "The remaining notes are on the crystal's structure and ground state.", "The magnetic order is undecided, since a rougher run with opposed spins, which are slight within the atomic spheres, ended near or below parallel spins and wasn't followed up. DFT often gives a metal weak moments that the real one lacks, so this one's may not be real."]}, "run_times": {"this_property": ["r²SCAN single point with band energies, 16 runs (13 atoms, 192 k-points, spin-polarised): from 48 s (bands at 28 k-points) to 2.9 min (bands at 817 k-points) on 16 vCPUs (AMD EPYC), summing to 33 min.", "BoltzTraP2, band interpolation and Boltzmann transport, 5 runs (13 atoms): from 4 s (22 bands, 96 irreducible k-points) to 19 s (23 bands, 1,311 irreducible k-points) on 4 vCPUs (AMD EPYC), summing to 41 s.", "BoltzTraP2, band interpolation and Boltzmann transport (13 atoms, 24 bands, 4,088 irreducible k-points): 61 s on 32 vCPUs (Intel Xeon).", "Together these used 9.3 vCPU-hours."]}}